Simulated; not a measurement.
{"title": "Selective deposition: HfCl₄ [hafnium tetrachloride] on a layer of the inhibitor SiMe₂(tBu)(NMe₂) [(tert-butyl)(dimethylamino)dimethylsilane] on bare W(110)", "layer": {"each_molecule_binds_by": "SiMe₂(tBu)(NMe₂) → SiC₈H₂₀N* + ½ H₂", "molecules_in_the_full_cell": 3, "molecules_per_nm2": 2.0, "note": "The layer is taken as given here, whether or not it would form and last at a process's temperature."}, "notation": "A star marks what is bound to the surface, and an inhibitor's group is written as its formula in square brackets.", "series": [{"series": "Selective deposition: HfCl₄ [hafnium tetrachloride] on a layer of SiMe₂(tBu)(NMe₂) [(tert-butyl)(dimethylamino)dimethylsilane] on each surface", "what_changes": "the surface"}, {"series": "Selective deposition: each precursor on a layer of SiMe₂(tBu)(NMe₂) [(tert-butyl)(dimethylamino)dimethylsilane] on bare W(110)", "what_changes": "the precursor"}, {"series": "Selective deposition: HfCl₄ [hafnium tetrachloride] on a layer of each inhibitor on bare W(110)", "what_changes": "the inhibitor"}], "method": {"slab": "The slab was cut from the bulk crystal, with 4 atomic layers. The lowest 2 are held at the bulk's places. Its pattern was then repeated in a wider cell. Learned potentials proposed the layer's packing. For this record DFT relaxed all but the 42 held atoms of the slab's 174 (W₈₄Si₃C₂₄H₆₀N₃), in a periodic cell of 12.94 by 12.94 Å at 118° (1.48 nm²) that is 30 Å high. Those atoms and that height are the full layer's.", "dft": "Plane-wave PAW DFT, with a cutoff of 510 eV (around which the plane waves fade out), a 2×2 mesh of k-points shifted from Γ by 0.5 and 0.5 of a step, Gaussian smearing of 0.2 eV and a dipole correction. Each gas is one molecule in a box, at the same cutoff. Structures were converged on r²SCAN+rVV10's own forces, to 0.05 eV/Å, or at worst 0.1, unless a doubt says otherwise, by our optimiser, in which a learned potential only chooses the next point. Each energy is then a single point with a search for lower electronic states, magnetic ones included. The values in optB88-vdW and rev-vdW-DF2 are such single points on r²SCAN+rVV10's structures, and not those methods' own minima or saddles.", "search": "The structures were proposed by the potential PET-MAD (PET-MAD-S 1.6, learned from r²SCAN without spin), with D3(BJ) added. For binding, the whole precursor was dropped on the layer from up to 32 starts, and the lowest were briefly annealed with the layer. A reaction's own start counts as bound too, unless the potential's way in to it has a hump that would hinder it. A lower start behind such a hump is noted, or listed as a reaction if it binds by over 1.8 eV. Each search's energies count from the lowest, in DFT, of a few forms of the layer alone, among them any lower one that it had itself made. These reactions were searched, unless a note says otherwise: the sort that is fastest on the clean face and up to two others, at the roomiest places that the layer leaves, and the likeliest of a few sorts of attack on the inhibitor. For each, the precursor was lowered into the layer from up to 32 starts, held with its bonds half made, and annealed. The lowest structures were climbed to saddles, or scanned along those bonds. Where the top was low, the precursor was also drawn back out by stages, to look for a higher point on its way in. DFT then converged the best path's top and its products, but didn't follow the path between them. A saddle has a negative curvature in DFT along the reacting bonds, and may have soft unstable motions besides. Where none was reached, the top is a structure that springs held, without the springs' energy, which can lie above or below the true saddle. Where the way in has a top too, the values are for the one whose free energy at 500 K is estimated to be higher, and each rate takes whichever is higher by its own method and temperature. A second learned potential also annealed some of the best structures, and its structure is used where DFT found that clearly lower. A lower pose or path, or another reaction altogether, may exist.", "states": "All of these are r²SCAN+rVV10's, unless a key names another method. An atom's number is its place in the cell, and a bonded neighbour is any atom within about 1.3 times the sum of the covalent radii, which at a saddle can be a mere contact. Energies count from the surface before the step, with any arriving gas far away. The dipole is the whole cell's, and is positive where its positive end is on top. The room above a site is the mean distance to the inhibitors' nearest heavy atom from points 1.5, 3 and 4.5 Å above it, each counted up to 6 Å. Positions are those of the precursor and the atoms that hold it, with the vacuum along +z.", "rates": "Rates are by transition-state theory, from each named method's energies on r²SCAN+rVV10's structures, with a value for each temperature. The spread is the range of the methods' logarithms. rev-vdW-DF2 and optB88-vdW are close kin, so their agreement shows little. Gases are ideal, with their translation, rigid rotation, symmetry number and spin. Vibrations from the clean face are r²SCAN+rVV10's harmonic ones for the same sort of state without the inhibitor, so they leave out any entropy that crowding takes. Estimated vibrations come from a rule of ours, which turns a gas's rigid motions into soft vibrations and is fitted to calculated ones, so their prefactors are only typical ones. On 919 calculated states, most of them outside that fit, it misses the free energy's thermal part by 12% on average (about 13-fold in a rate at 280 °C), and by far more with bulky ligands, so it's shifted to match a like calculated state where there is one. Every site is taken to cover 0.2 nm², to match the calculated one, to ignore its neighbours and to trap each molecule that strikes it while it's empty. Desorption follows from that by detailed balance. “At once” marks a constant over kT/h, about 10¹³ s⁻¹, where this theory fails and no spread is given. A reaction's rate is how fast an unreacted site is converted for good, if that were its only reaction. A product can fall back until its by-product leaves, or until a further step uses it up, which is assumed to take a second. Only the time that a site spends unreacted is counted, so a rate can exceed that step's. The rate includes the wait for a molecule, so it can't exceed the collisions, and methods that all reach that limit may still differ on the barrier. Tunnelling, other conformers and a weakly bound molecule's free gliding are left out, so the spread isn't the whole error. These are single steps on an ideal face, and not rates of growth. An unbonded top on the way in has a loose molecule's estimate, plus 0.14 eV at 500 K, which is the mean excess of six such tops' own vibrations on oxides."}, "known_errors": ["This method's transition states missed our check against measurements: r²SCAN+rVV10 put 18 of 19, mostly of small molecules on silicon and metals, lower against the gas than experiments do, and was off by 0.38 eV on average (76% of their mean size, or 3.7 decades in a rate at 250 °C), and rev-vdW-DF2 by 0.30 eV (59%). A second check judged r²SCAN+rVV10's mean errors by pass marks that we fixed beforehand. Its measurements are mostly of small molecules, and its desorptions mostly of weakly bound ones, near 200 K. The 55 free-energy barriers to desorption from metals were 22% off, mostly too high, which passes, but is no better than guessing one value for all (rev-vdW-DF2 was 30% off, mostly too low, and misses). Without Au and Ag r²SCAN+rVV10's error is 32%, which would miss. The 31 on bare oxides and graphite were 18% off, which passes (rev-vdW-DF2 was 29% off, and misses). The 20 prefactors of desorption were 1.5 decades off, mostly too high, which only just passes, but is no better than guessing one value for all. The 16 free-energy barriers to a first reaction on metals were 26% off, mostly too low, which misses (rev-vdW-DF2 was 26% off, mostly too low, and misses). The 14 free-energy barriers to a layer's decomposition on metals were 51% off, mostly too high, which misses, and is no better than guessing one value for all (rev-vdW-DF2 was 50% off, and misses). The worst was four times too high, in a perfect layer that left its fragments no free site, and 3 more layers gave no value. The 10 chances that a precursor reacts at a collision were 4.2 decades off, too high in 8, which misses, and is no better than guessing one value for all (rev-vdW-DF2 was 4.0 decades off, too high in 8, and misses). About half of those references are our estimates from the dose that saturates a face, whereas the calculation is for its best site. The 12 chances that H₂ or CH₄ reacts at a collision with a metal were 1.6 decades off, too high in 12, which passes (rev-vdW-DF2 was 1.0 decades off, too high in 10, and passes). The 43 full layers' densities were 27% off, which misses. On metals the outcome was right for 42 of 43 molecules that react on heating, and 18 of 27 that leave whole, which misses. Another 5 of its slowest cases hadn't ended. No rate was checked for a precursor of Mo, Ru or Hf, on a native oxide, or for any precursor on a layer.", "The layer is one packing in a small periodic cell, on an ideal slab, and a missing molecule repeats in every cell. A real layer has a range of gaps, and boundaries and dirt, and can spread aside to make room. A co-reactant can also change it, as by hydrolysing a silane's remaining ligands. So these numbers don't say whether a real film grows. No barrier in a layer has been checked against a measurement.", "Forty cases on layers were searched again, from another seed and with twice the effort. In r²SCAN+rVV10, 76 bound states moved by 0.06 eV on average (5% of the binding), and three were lower by 0.2 to 0.9 eV. 126 reactions' tops moved by 0.15 eV (13% of their mean distance from the gas's level): 12 were lower by 0.2 to 1.3 eV, and 14 higher by 0.2 to 1.0. So the fastest rate at 250 °C moved over a hundredfold on 17 of 75 faces. Both searches share their potentials and their rules for sites, and can miss the same path.", "Outside the rates, energies are electronic ones, extrapolated to no smearing, with no zero-point, thermal or entropy terms and no spin–orbit coupling. They hold for this slab and coverage, and the slab's size wasn't varied for this case.", "These are calculated steps on ideal slabs, and no forecast of whether or where a film grows, even where the methods agree. A rule that we built on such steps called 22 of 50 published cases of selective deposition rightly (44%), where always saying “no selectivity” gets 25."], "on_the_full_layer": {"the_layer_alone": {"room_above_the_roomiest_site_Å": 2.4, "work_function_eV": 3.07, "dipole_e_Å": 1.62}, "binding": {"doubts": ["Some of these results are doubtful; see the notes after them."], "value": {"quantity": "adsorption energy of the whole precursor, which is negative where it binds", "eV": {"r²SCAN+rVV10": -0.48, "optB88-vdW": -0.65, "rev-vdW-DF2": -0.45}, "agreement": "The slab's 3 methods with dispersion agree on the sign, and span 0.20 eV, or 42% of r²SCAN+rVV10's value."}, "held_by": "no bond or hydrogen bond, going by distances", "shortest_distances_Å": {"its Cl to an inhibitor's H": 2.91}, "height_of_its_Hf_above_the_undisturbed_layer's_highest_heavy_atom_Å": 1.3, "bader_charge_of_the_bound_molecule_e": -0.03, "notes_on_the_results": {"doubts": ["The whole precursor also has a lower state between the inhibitors. In r²SCAN+rVV10 it lies at -0.95 eV from the gas, and a held structure on that way in at +1.05. The rates don't wait in it, and so may be too high where it's cool."]}}, "reactions": [{"sort": "scission of its Hf–Cl bond", "equation": "HfCl₄ → HfCl₃* + Cl*"}, {"sort": "an attack at the N that anchors the inhibitor, with a ligand going to the face's W", "equation": "[C₈H₂₀NSi]* + HfCl₄ → Cl* + [C₈H₂₀NSi]HfCl₃*", "outcome": "DFT converged a saddle. On the way in between the inhibitors, the potential found no hump that lay above both its own top of the reaction and a level 1.1 eV under the gas.", "doubts": ["Some of these results are doubtful; see the notes after them."], "values": [{"quantity": "energy of the saddle, from the layer and the gas apart", "eV": {"r²SCAN+rVV10": 0.52, "optB88-vdW": 0.65, "rev-vdW-DF2": 0.76}, "agreement": "The slab's 3 methods with dispersion agree on the sign, and span 0.24 eV, or 46% of r²SCAN+rVV10's value."}, {"quantity": "barrier, from the bound precursor to the saddle", "eV": {"r²SCAN+rVV10": 1.0, "optB88-vdW": 1.31, "rev-vdW-DF2": 1.21}, "agreement": "The slab's 3 methods with dispersion span 0.31 eV, or 31% of r²SCAN+rVV10's value."}, {"quantity": "reaction energy with all the products on the surface, from the layer and the gas apart", "eV": {"r²SCAN+rVV10": 0.37, "optB88-vdW": 0.45, "rev-vdW-DF2": 0.55}, "agreement": "The slab's 3 methods with dispersion agree on the sign, and span 0.18 eV, or 49% of r²SCAN+rVV10's value."}], "states": [{"state": "the reaction's top", "energy_eV": 0.52, "lengths_Å": {"Hf175–N137": 2.18, "Hf175–Cl176": 3.67, "Cl176–W72": 2.48}, "height_of_its_Hf_above_the_undisturbed_layer's_highest_heavy_atom_Å": -0.7, "bonded_neighbours_Å": {"W72": "Cl176 2.48, 10 W at 2.75 to 3.20", "N137": "C138 1.49, C136 1.50, Si115 1.84, Hf175 2.18", "Hf175": "N137 2.18, Cl178 2.32, Cl179 2.32, Cl177 2.33, C136 2.59, C138 2.72", "Cl176": "W72 2.48"}, "bader_charges_e": {"W72": 0.23, "N137": -1.47, "Hf175": 2.35, "Cl176": -0.7}, "work_function_eV": 3.15, "dipole_e_Å": 1.56}, {"state": "the products on the surface", "energy_eV": 0.37, "lengths_Å": {"Hf175–N137": 2.18, "Hf175–Cl176": 4.24, "Cl176–W72": 2.48}, "height_of_its_Hf_above_the_undisturbed_layer's_highest_heavy_atom_Å": -0.4, "bonded_neighbours_Å": {"W72": "Cl176 2.48, 10 W at 2.68 to 3.19", "N137": "C138 1.48, C136 1.49, Si115 1.86, Hf175 2.18", "Hf175": "N137 2.18, Cl179 2.32, Cl177 2.33, Cl178 2.33, C136 2.64, C138 2.64", "Cl176": "W72 2.48, W71 2.62"}, "bader_charges_e": {"W72": 0.16, "N137": -1.47, "Hf175": 2.31, "Cl176": -0.69}, "work_function_eV": 3.1, "dipole_e_Å": 1.59}], "notes_on_the_results": {"doubts": ["Its saddle wasn't followed down to the reactants and the products."]}}], "rates": {"celsius": [150, 250, 350], "gas_pressure_Pa": 10, "log10_collisions_with_a_site_per_second": [4.2, 4.1, 4.1], "the_whole_molecule": {"vibrations": "estimated", "entropy_of_adsorption_J_per_mol_K_at_250_C_and_1_bar": -164, "desorption": {"log10_prefactor_per_second_at_250_C": 16.5, "arrhenius_activation_energy_eV_at_250_C": {"r²SCAN+rVV10": 0.37, "optB88-vdW": 0.54}, "log10_rate_constant_per_second": {"r²SCAN+rVV10": [12.1, 12.9, "at once"], "rev-vdW-DF2": [12.5, "at once", "at once"], "optB88-vdW": [10.0, 11.3, 12.1], "spread": [2.5, null, null]}}, "log10_share_of_sites_taken_if_it_did_not_react": {"r²SCAN+rVV10": [-7.9, -8.8, -9.4], "rev-vdW-DF2": [-8.3, -9.2, -9.7], "optB88-vdW": [-5.8, -7.2, -8.0], "spread": [2.5, 2.0, 1.7]}}, "reactions": [{"equation": "HfCl₄ → HfCl₃* + Cl*"}, {"equation": "[C₈H₂₀NSi]* + HfCl₄ → Cl* + [C₈H₂₀NSi]HfCl₃*, where the inhibitor's group is in square brackets", "note": "By r²SCAN+rVV10 at 150 °C its product mostly falls back, so its rate rests on the assumed further step, and would be higher if that is quicker.", "vibrations": "estimated", "over_its_transition_state_from_the_bound_molecule": {"log10_prefactor_per_second_at_250_C": 11.3, "log10_rate_constant_per_second": {"r²SCAN+rVV10": [-0.6, 1.7, 3.2], "rev-vdW-DF2": [-3.0, -0.3, 1.6], "optB88-vdW": [-4.2, -1.2, 0.8], "spread": [3.6, 2.9, 2.4]}}, "log10_rate_per_site_per_second_if_it_were_the_only_reaction": {"r²SCAN+rVV10": [-19.4, -18.3, -17.6], "rev-vdW-DF2": [-21.5, -20.0, -19.0], "optB88-vdW": [-20.2, -19.0, -18.2], "spread": [2.1, 1.7, 1.4]}}]}}, "on_the_layer_with_one_molecule_missing": {"the_layer_alone": {"room_above_the_roomiest_site_Å": 5.5, "work_function_eV": 3.25, "dipole_e_Å": 1.47}, "binding": {"value": {"quantity": "adsorption energy of the whole precursor, which is negative where it binds", "eV": {"r²SCAN+rVV10": -3.41, "optB88-vdW": -3.09, "rev-vdW-DF2": -3.01}, "agreement": "The slab's 3 methods with dispersion agree on the sign, and span 0.40 eV, or 12% of r²SCAN+rVV10's value."}, "held_by": "bonding of its Hf to the face's W and bonding of its Cl to the face's W", "shortest_distances_Å": {"its Cl to the face's W": 2.65, "its Hf to the face's W": 2.54}, "height_of_its_Hf_above_the_undisturbed_layer's_highest_heavy_atom_Å": -3.6, "bader_charge_of_the_bound_molecule_e": -0.98}, "reactions": [{"sort": "scission of its Hf–Cl bond", "equation": "HfCl₄ → HfCl₃* + Cl*", "outcome": "DFT converged a saddle, which in the learned potential leads from the whole precursor to the products. On the way in between the inhibitors, the potential found no hump that lay above both its own top of the reaction and a level 1.1 eV under the gas.", "values": [{"quantity": "energy of the saddle, from the layer and the gas apart", "eV": {"r²SCAN+rVV10": -2.98, "optB88-vdW": -2.55, "rev-vdW-DF2": -2.55}, "agreement": "The slab's 3 methods with dispersion agree on the sign, and span 0.43 eV, or 14% of r²SCAN+rVV10's value."}, {"quantity": "barrier, from the bound precursor to the saddle", "eV": {"r²SCAN+rVV10": 0.43, "optB88-vdW": 0.54, "rev-vdW-DF2": 0.46}, "agreement": "The slab's 3 methods with dispersion span 0.11 eV, or 26% of r²SCAN+rVV10's value."}, {"quantity": "that top less the same reaction's on the clean face, each from its own reactants apart, in its own cell and at its own best site, which needn't be the same one", "eV": {"r²SCAN+rVV10": 0.04, "optB88-vdW": -0.1, "rev-vdW-DF2": 0.07}, "agreement": "The slab's 3 methods with dispersion disagree on the sign, and span 0.17 eV, about a value near zero."}, {"quantity": "reaction energy with all the products on the surface, from the layer and the gas apart", "eV": {"r²SCAN+rVV10": -3.08, "optB88-vdW": -2.6, "rev-vdW-DF2": -2.63}, "agreement": "The slab's 3 methods with dispersion agree on the sign, and span 0.48 eV, or 16% of r²SCAN+rVV10's value."}], "states": [{"state": "the reaction's top", "energy_eV": -2.98, "lengths_Å": {"Hf145–Cl149": 3.15, "Cl149–W69": 3.22}, "height_of_its_Hf_above_the_undisturbed_layer's_highest_heavy_atom_Å": -3.6, "bonded_neighbours_Å": {"W69": "10 W at 2.67 to 3.14", "Hf145": "Cl148 2.39, Cl146 2.44, Cl147 2.48, Cl149 3.15, W75 2.72, W79 3.07, W70 3.12, W80 3.29", "Cl149": "W70 2.51, W65 2.68, Hf145 3.15"}, "bader_charges_e": {"W69": -0.01, "Hf145": 1.83, "Cl149": -0.68}, "work_function_eV": 3.51, "dipole_e_Å": 1.27}, {"state": "the products on the surface", "energy_eV": -3.08, "lengths_Å": {"Hf145–Cl149": 3.76, "Cl149–W69": 2.6}, "height_of_its_Hf_above_the_undisturbed_layer's_highest_heavy_atom_Å": -3.6, "bonded_neighbours_Å": {"W69": "Cl149 2.60, 10 W at 2.70 to 3.14", "Hf145": "Cl148 2.38, Cl146 2.42, Cl147 2.45, W75 2.73, W79 3.04, W70 3.19, W80 3.20", "Cl149": "W70 2.51, W65 2.59, W69 2.60"}, "bader_charges_e": {"W69": 0.08, "Hf145": 1.8, "Cl149": -0.67}, "work_function_eV": 3.42, "dipole_e_Å": 1.34}], "positions_Å": {"the reaction's top": "W65 2.16 6.54 12.70; W69 4.83 4.91 12.62; W70 4.63 7.71 12.65; W79 7.18 8.70 12.71; W80 6.90 11.46 12.77; Hf145 5.37 9.61 15.01; Cl146 7.23 8.04 15.25; Cl147 7.00 11.45 15.33; Cl148 3.94 10.00 16.88; Cl149 3.70 6.94 14.85"}}, {"sort": "the reaction of a pose as DFT relaxed it", "equation": "HfCl₄ → its products* (Hf–Cl parted)", "outcome": "A pose that the learned potential had reached from the gas, with springs keeping the precursor whole, reacted as DFT relaxed it. No barrier before that pose was searched for.", "values": [{"quantity": "reaction energy with all the products on the surface, from the layer and the gas apart", "eV": {"r²SCAN+rVV10": -2.95, "optB88-vdW": -2.63, "rev-vdW-DF2": -2.55}, "agreement": "The slab's 3 methods with dispersion agree on the sign, and span 0.40 eV, or 14% of r²SCAN+rVV10's value."}], "states": [{"state": "the products on the surface", "energy_eV": -2.95, "height_of_its_Hf_above_the_undisturbed_layer's_highest_heavy_atom_Å": -3.4, "bonded_neighbours_Å": {"Hf145": "Cl147 2.37, Cl149 2.38, Cl148 2.40, W70 2.69, W69 3.30, W79 3.48, W74 3.54"}, "bader_charges_e": {"Hf145": 1.96}, "work_function_eV": 3.65, "dipole_e_Å": 1.15}]}], "not_searched": ["No further reaction was searched, since in the learned potential the precursor reacts freely with the face itself."], "note_on_the_rates": "The bound precursor hardly leaves at these temperatures, so its metal is taken up however slowly it then reacts.", "rates": {"celsius": [150, 250, 350], "gas_pressure_Pa": 10, "log10_collisions_with_a_site_per_second": [4.2, 4.1, 4.1], "the_whole_molecule": {"vibrations": "estimated", "entropy_of_adsorption_J_per_mol_K_at_250_C_and_1_bar": -200, "desorption": {"log10_prefactor_per_second_at_250_C": 18.3, "arrhenius_activation_energy_eV_at_250_C": {"r²SCAN+rVV10": 3.35, "rev-vdW-DF2": 2.94, "optB88-vdW": 3.03}, "log10_rate_constant_per_second": {"r²SCAN+rVV10": [-21.6, -14.0, -8.8], "rev-vdW-DF2": [-16.8, -10.0, -5.5], "optB88-vdW": [-17.8, -10.9, -6.2], "spread": [4.8, 4.0, 3.3]}}, "log10_share_of_sites_taken_if_it_did_not_react": {"r²SCAN+rVV10": [0.0, 0.0, 0.0], "rev-vdW-DF2": [0.0, 0.0, 0.0], "optB88-vdW": [0.0, 0.0, 0.0], "spread": [0.0, 0.0, 0.0]}}, "reactions": [{"equation": "HfCl₄ → HfCl₃* + Cl*", "note": "By r²SCAN+rVV10 at 150 °C its product mostly falls back, so its rate rests on the assumed further step, and would be higher if that is quicker, as when its parts move apart on the metal or one of them desorbs.", "vibrations": "from the clean face and estimated", "over_its_transition_state_from_the_bound_molecule": {"log10_prefactor_per_second_at_250_C": 13.1, "arrhenius_activation_energy_eV_at_250_C": {"r²SCAN+rVV10": 0.48, "rev-vdW-DF2": 0.5, "optB88-vdW": 0.59}, "log10_rate_constant_per_second": {"r²SCAN+rVV10": [7.4, 8.5, 9.3], "rev-vdW-DF2": [7.1, 8.3, 9.1], "optB88-vdW": [6.1, 7.4, 8.3], "spread": [1.3, 1.1, 1.0]}}, "log10_reverse_rate_constant_per_second": {"r²SCAN+rVV10": [11.4, 11.6, 11.8], "rev-vdW-DF2": [11.7, 11.9, 12.0], "optB88-vdW": [11.9, 12.1, 12.2], "spread": [0.5, 0.5, 0.4]}, "log10_rate_of_first_reaching_its_product_per_site_per_second": {"r²SCAN+rVV10": [4.2, 4.1, 4.1], "rev-vdW-DF2": [4.2, 4.1, 4.1], "optB88-vdW": [4.2, 4.1, 4.1], "spread": [0.0, 0.0, 0.0]}, "log10_rate_per_site_per_second_if_it_were_the_only_reaction": {"r²SCAN+rVV10": [-4.0, -3.1, -2.5], "rev-vdW-DF2": [-4.5, -3.6, -2.9], "optB88-vdW": [-5.8, -4.6, -3.8], "spread": [1.8, 1.5, 1.3]}}, {"equation": "HfCl₄ → its products* (Hf–Cl parted)", "note": "No barrier was found on the path to its product. By r²SCAN+rVV10 at 150 °C its product mostly falls back, so its rate rests on the assumed further step, and would be higher if that is quicker.", "vibrations": "estimated", "log10_rate_per_site_per_second_if_it_were_the_only_reaction": {"r²SCAN+rVV10": [-5.6, -4.4, -3.6], "rev-vdW-DF2": [-5.4, -4.3, -3.5], "optB88-vdW": [-5.6, -4.4, -3.6], "spread": [0.2, 0.1, 0.1]}}]}}, "run_times": ["annealing of the layer with the learned potential PET-MAD and D3(BJ), 2 runs (144 to 174 atoms): 283 to 462 s each on 16 vCPUs (AMD EPYC, Intel Xeon).", "search for the precursor's poses on the layer with the learned potential PET-MAD and D3(BJ), 2 runs (149 to 179 atoms): 529 to 640 s each on 16 vCPUs (AMD EPYC, Intel Xeon).", "search for the precursor's reaction in the layer with the learned potential PET-MAD and D3(BJ), 3 runs (149 to 179 atoms): 1,453 to 3,809 s each on 16 vCPUs (AMD EPYC, Intel Xeon).", "r²SCAN+rVV10 relaxation of a molecule in the DFT code, with the learned potential PET-MAD choosing the steps (5 atoms): 25 s on 8 vCPUs (AMD EPYC).", "r²SCAN+rVV10 single point of a molecule in the DFT code, with a search for lower electronic states (5 atoms): 30 s on 8 vCPUs (AMD EPYC).", "r²SCAN+rVV10 relaxation, with the learned potential PET-MAD choosing the steps, 14 runs (144 to 179 atoms): 147 to 1,356 s each on 16 vCPUs (AMD EPYC, Intel Xeon).", "anneals by molecular dynamics, and relaxations with a learned potential, and not DFT, 6 runs (149 to 179 atoms): 86 to 164 s each on one shared H100.", "r²SCAN+rVV10 single point, with a search for lower electronic states, 13 runs (144 to 179 atoms): 1,052 to 3,468 s each on 16 vCPUs (AMD EPYC, Intel Xeon).", "r²SCAN+rVV10 held relaxation, with the learned potential PET-MAD choosing the steps (179 atoms): 2,251 s on 16 vCPUs (Intel Xeon).", "r²SCAN+rVV10 search for a saddle in the DFT code, with the learned potential PET-MAD choosing the steps, 5 runs (149 to 179 atoms): 977 to 2,960 s each on 16 vCPUs (AMD EPYC, Intel Xeon).", "rev-vdW-DF2 single point, with a search for lower electronic states, 13 runs (144 to 179 atoms): 619 to 2,547 s each on 16 vCPUs (AMD EPYC, Intel Xeon).", "optB88-vdW single point, with a search for lower electronic states, 13 runs (144 to 179 atoms): 471 to 3,879 s each on 16 vCPUs (AMD EPYC, Intel Xeon).", "rev-vdW-DF2 single point of a molecule in the DFT code, with a search for lower electronic states (5 atoms): 24 s on 8 vCPUs (AMD EPYC).", "optB88-vdW single point of a molecule in the DFT code, with a search for lower electronic states (5 atoms): 24 s on 8 vCPUs (AMD EPYC)."]}